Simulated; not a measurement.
{"formula": "MoRh4", "space_group": "I4/m", "property": "optical response and colour of a metal", "method": {"name": "r²SCAN", "program": "dft", "known_error": "In our tests on 21 metals, its reflectance near 633 nm missed the measured one by 4 percentage points in the median, but by 19 to 28 in copper, TiN and AuAl₂, and in an earlier test by 38 in VN."}, "notes": ["The spectrum is that of independent particles, without local fields or spin–orbit coupling. The free electrons' damping isn't calculated, but taken as 0.1 eV. The transitions between bands are smeared by 0.1 eV, and their lifetimes, which would smooth peaks and dips, are left out.", "A reflectance is a flat surface's at normal incidence, and the colour is that of its mirror reflection in daylight. They and ε are means over polarisations. The film is free-standing and has that mean ε, and the sunlight is AM1.5G. The sphere is far smaller than the wavelength, and a value for a range is a mean over photon energy.", "The lowest plasmon is taken as the first energy at which ε₁ rises through zero with an ε₂ under 2, or under 5 if that zero is sharp. The strongest peak of energy loss can lie far higher. Over 8 eV ε₁ often grazes zero, so the plasmon can be many eV wide, and another zero could have counted. Its energy hasn't been tested against measurement."], "values": {"unscreened_plasma_energy_of_free_electrons_eV": 5.43, "least_unscreened_plasma_energy_over_polarisations_eV": 5.26, "polarisation_of_plasmon_and_onset": "none, as they are those of the mean ε", "lowest_plasmon_eV": 9.65, "interband_onset_eV": null, "reflectance_percent": {"450 nm": 73, "550 nm": 73, "633 nm": 74, "650 nm": 75}, "permittivity_at_633_nm": {"ε1": -22, "ε2": 43}, "interband_ε2": {"0.5 eV": 204, "0.75 eV": 124, "1 eV": 96, "1.25 eV": 74, "1.5 eV": 63, "2 eV": 42, "3 eV": 25, "5 eV": 5.4}, "plasmonic_quality_−ε1/ε2_at_633_nm": 0.5, "colour_CIELAB": {"L*": 89, "a*": 0, "b*": 0, "C*": 0}, "sunlight_absorbed_by_an_opaque_piece_percent": 24, "daylight_through_a_10_nm_film_percent": 8, "width_of_hyperbolic_range_eV": 0.0, "absorption_of_a_small_sphere_in_water_um2_per_um3": {"400 to 700 nm": 6.4, "700 to 1350 nm": 1.9}, "mean_interband_ε2_from_800_to_2500_nm": 103}, "structure": {"cell": {"a": 6.045, "c": 3.836}, "sites": [["Mo", "2a", 0, 0, 0], ["Rh", "8h", 0.2024, 0.3962, 0]], "relaxed_in": "r²SCAN", "starting_structure": "a calculated one from the Alexandria database"}, "ground_state": {"method": "r²SCAN", "program": "dft", "energy_above_hull_meV_per_atom": 76, "magnetic_order": "none"}, "notes_on_the_results": {"notes": ["The free electrons' plasma energy is 5.43 eV (5.5 across c and 5.3 along c). With the transitions between bands, the lowest plasmon lies at 9.65 eV, where the mean ε₁ rises through zero and ε₂, with the free electrons' part, is 1.3.", "The mean ε₂ of the transitions between bands is already over 1 at 0.3 eV, the lowest energy that is looked at, so no onset is given. A clear window, in which it stays under 1 just above the plasmon, is looked for only where the plasmon lies under 5 eV.", "At 633 nm, depending on the polarisation, it reflects 73% across c and 76% along c, a contrast of 2 points by the unrounded values.", "The absorption of a small sphere of it in water has no strong, clear peak between 0.5 and 5 eV, but rises to 56 μm² per μm³ by 5 eV. The sphere's plasmon needs ε₁ near −3.5 and a small ε₂."]}, "run_times": {"this_property": ["r²SCAN single point with independent-particle optics (5 atoms, 864 k-points, 432-point k-mesh for the optics, 90 bands, k·p interpolation between the k-points): 44 s on 4 vCPUs (AMD EPYC)."]}}